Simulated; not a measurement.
{"formula": "NiCrSe2", "space_group": "P2_1/c", "property": "one free layer's structure and bands, and the energy to peel it off the crystal", "method": {"name": "r²SCAN+rVV10", "program": "dft", "known_error": "Layers with moments or a Hubbard U are all but untested against measurement, and in our tests of r²SCAN+rVV10 on others its exfoliation energies lay within the wide scatter of measurements for three crystals and 35% under the one measurement for a fourth, and of gapless layers only graphene has been compared, whose work function it put 0.3 eV too low."}, "notes": ["The layer's values leave out spin–orbit coupling.", "The free layer keeps the order of spins that it has within the crystal, though the crystal as a whole is antiferromagnetic, and no other was tried.", "r²SCAN can give a metal moments that the real one lacks, so the layer's may be false, and so may the bands that it has with them.", "The shortest contact between the crystal's layers is Se–Se.", "The layer was relaxed with about 14 Å of vacuum between its images, keeping its symmetry, and wasn't tested for distortions or unstable vibrations. Its cell is converged to about 0.3% by its stress, with any steps made between relaxations in fixed cells.", "The space group and the ground state are the bulk crystal's, as are the sizes of the errors in the later notes, though their warnings about the method hold for the layer too.", "The remaining notes are on the crystal's structure and ground state.", "r²SCAN+rVV10 can give a metal moments that are too large, or that the real one lacks, and can choose the wrong order."], "caution": "The crystal's structure or ground state is in some doubt; see the notes after the results.", "values": {"exfoliation_energy_meV_per_Å2": 22.6, "exfoliation_energy_meV_per_atom": 67, "layer_band_gap_eV": 0.0, "layer_gap_of_one_spin_eV": 1.29, "layer_work_function_eV": 5.21, "layer_magnetic_order": "ferrimagnetic", "layer_net_moment_μB_per_formula_unit": 2.0, "layer_thickness_between_outermost_nuclei_Å": 3.95, "layer_strain_when_freed_percent": {"least": 0.0, "greatest": 0.2}, "layer_spacing_in_the_crystal_Å": 6.42, "shortest_contact_between_layers_Å": 3.62}, "structure": {"free_layer": {"layer_group_in_its_standard_setting": "p2_1/b11", "cell": {"a": 6.119, "b": 7.749, "gamma": 90.0}, "columns": ["element", "x", "y", "height_Å", "moment_within_its_sphere_μB"], "atoms": [["Ni", 0.1367, 0.4996, -0.898, -0.77], ["Ni", 0.3633, 0.9996, -0.898, -0.77], ["Ni", 0.6367, 0.0004, 0.898, -0.77], ["Ni", 0.8633, 0.5004, 0.898, -0.77], ["Cr", 0.5349, 0.6952, -0.222, 3.02], ["Cr", 0.9651, 0.1952, -0.222, 3.02], ["Cr", 0.0349, 0.8048, 0.222, 3.02], ["Cr", 0.4651, 0.3048, 0.222, 3.02], ["Se", 0.2475, 0.2487, -1.975, -0.17], ["Se", 0.2525, 0.7487, -1.975, -0.17], ["Se", 0.7476, 0.449, -1.309, -0.19], ["Se", 0.7524, 0.949, -1.309, -0.19], ["Se", 0.2476, 0.051, 1.309, -0.19], ["Se", 0.2524, 0.551, 1.309, -0.19], ["Se", 0.7475, 0.2513, 1.975, -0.17], ["Se", 0.7525, 0.7513, 1.975, -0.17]], "relaxed_in": "r²SCAN+rVV10"}, "bulk_crystal": {"cell": {"a": 7.36, "b": 6.107, "c": 7.746, "beta": 119.26}, "sites": [["Ni", "4e", 0.141, 0.1362, 0.0662], ["Cr", "4e", 0.034, 0.5343, 0.8207], ["Se", "4e", 0.2033, 0.7482, 0.1445], ["Se", "4e", 0.3088, 0.2483, 0.3948]], "relaxed_in": "r²SCAN+rVV10", "starting_structure": "a calculated one from the Alexandria database"}}, "ground_state": {"method": "r²SCAN+rVV10", "program": "dft", "energy_above_hull_meV_per_atom": 153, "magnetic_order": "antiferromagnetic"}, "notes_on_the_results": {"notes": ["The layer's bands touch or nearly do, so in this method any gap is under 0.05 eV.", "Those are one spin's bands, and the other spin has a gap.", "The remaining notes are on the crystal's structure and ground state.", "The ground state's bands, in r²SCAN+rVV10, touch or overlap only slightly, and that functional can close a real gap."]}, "run_times": {"this_property": ["r²SCAN+rVV10 single point, 11 runs (spin-polarised): from 18 s (16 atoms, 20 k-points, cell with vacuum) to 12 min (32 atoms, 378 k-points) on 16 vCPUs, summing to 48 min.", "r²SCAN+rVV10 relaxation in a fixed cell, 4 runs (16 atoms, 63 k-points, spin-polarised, cell with vacuum): from 27 s to 82 s (both of those: 4 steps) on 16 vCPUs, summing to 3.3 min.", "r²SCAN+rVV10 single point with band energies, 5 runs (16 atoms, 20 k-points, spin-polarised, cell with vacuum): from 20 s (bands at 10 k-points) to 90 s (bands at 64 k-points) on 16 vCPUs (Intel Xeon), summing to 4.9 min.", "Together these used 15 vCPU-hours."]}}